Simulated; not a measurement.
{"formula": "SrZnAs2O7", "space_group": "P2_1/c", "property": "lattice thermal conductivity", "of": {"temperature_K": 300}, "method": {"name": "the phonons' Boltzmann equation with three-phonon, four-phonon and isotope scattering, and wave-like tunnelling between branches, on forces from r²SCAN", "program": "The DFT code, phono3py 4.13 and FourPhonon 1.3, with our own scripts for the force constants", "known_error": "In our test of r²SCAN near 300 K on 44 crystals that are bonded in three dimensions, it lay typically 13% above single crystals' measured values and 50% above polycrystals', and one in ten was off by a factor of 2."}, "notes": ["The crystal is taken as perfectly ordered, and any mixing of its elements on one kind of site, as in a solid solution, would usually lower the conductivity, and greatly if their masses differ widely.", "The conductivity is a mean over directions, for the perfect lattice as it is at 0 K, whether or not that survives to this temperature.", "The force constants were fitted to the forces in 70 randomly displaced supercells, with Born charges found by perturbation theory with r²SCAN.", "The strongest bonds set the cubic forces' share, which says little of a loosely held atom.", "The carriers' medians are weighted by the heat that each mode carries, and that of the free path needn't be the product of the other two. These medians follow whichever modes still carry the heat, so more scattering can raise them.", "Branches are counted from the lowest at each wavevector.", "The phonons' mesh has 105 wavevectors, and a listed mode's share of the heat is that of all its equivalent wavevectors together. The modes nearest Γ also stand for the longer waves that the mesh misses, so their shares, and those of the lowest frequencies, depend on the mesh.", "Tunnelling between branches is in the conductivity, and is left out of the shares of the heat and of the medians.", "An element's sites are numbered in the order in which the structure lists them.", "Wavevectors q are in the reciprocal axes of the conventional cell.", "The remaining notes are on the crystal's structure and ground state.", "The gap in r²SCAN is typically 20 to 30% too narrow, by our tests."], "structure": {"cell": {"a": 5.528, "b": 8.341, "c": 14.142, "beta": 111.89}, "sites": [["Sr", "4e", 0.0098, 0.17, 0.2185], ["Zn", "4e", 0.2719, 0.6437, 0.6099], ["As", "4e", 0.3417, 0.1941, 0.0142], ["As", "4e", 0.4166, 0.0233, 0.6616], ["O", "4e", 0.0979, 0.1725, 0.9009], ["O", "4e", 0.1737, 0.0463, 0.7023], ["O", "4e", 0.279, 0.0984, 0.1076], ["O", "4e", 0.3086, 0.6178, 0.7661], ["O", "4e", 0.3172, 0.1005, 0.5376], ["O", "4e", 0.3516, 0.6551, 0.4757], ["O", "4e", 0.4984, 0.1669, 0.3472]], "relaxed_in": "r²SCAN", "starting_structure": "a calculated one from the Materials Cloud three-dimensional crystals database, as copied in the data set Massive Atomic Diversity"}, "values": {"conductivity_W_per_m_K": 2.1, "conductivity_by_axis_W_per_m_K": {"a": 2.4, "b": 2.2, "c": 2.1}, "principal_conductivities_W_per_m_K": [1.7, 2.2, 2.5], "isotopically_pure_conductivity_W_per_m_K": 2.1, "conductivity_in_100_nm_grains_W_per_m_K": 1.7, "conductivity_by_axis_within_one_100_nm_grain_W_per_m_K": {"a": 1.9, "b": 1.8, "c": 1.6}, "frequency_below_which_heat_is_carried_in_100_nm_grains_cm-1": {"50%": 52, "90%": 153}, "percent_of_heat_by_the_lowest_three_branches_in_100_nm_grains": 56, "lattice_thermal_diffusivity_mm2_per_s": 0.95, "isochoric_heat_capacity_MJ_per_m3_K": 2.24, "heat_carriers": {"median_free_path_nm": 24, "median_speed_km_per_s": 2.4, "median_lifetime_ps": 7.4, "percent_of_heat_capacity_that_carries_half_the_heat": 0.56}, "frequency_below_which_heat_is_carried_cm-1": {"50%": 47, "90%": 126}, "percent_of_heat_by_frequency_cm-1": {"0 to 40": 40, "40 to 60": 30, "60 to 80": 11, "80 to 100": 5, "100 to 120": 3, "120 to 140": 2, "140 to 160": 2, "160 to 180": 2, "180 to 200": 1, "over 200": 4}, "percent_of_heat_by_branch": {"1": 23, "2": 24, "3": 15, "4": 8, "5": 9, "6": 2, "7 to 132": 19}, "modes_that_carry_the_most_heat": [{"branch": 3, "at": "q = (0, 1/5, 0)", "equivalent_wavevectors": 2, "frequency_cm-1": 37, "speed_km_per_s": 4.2, "lifetime_ps": 17, "percent_of_heat": 3.9}, {"branch": 3, "at": "q = (1/7, 0, 0)", "equivalent_wavevectors": 2, "frequency_cm-1": 44, "speed_km_per_s": 4.5, "lifetime_ps": 13, "percent_of_heat": 3.6}, {"branch": 2, "at": "q = (0, 1/5, 0)", "equivalent_wavevectors": 2, "frequency_cm-1": 26, "speed_km_per_s": 3.2, "lifetime_ps": 26, "percent_of_heat": 3.4}, {"branch": 2, "at": "q = (0, 0, 1/3)", "equivalent_wavevectors": 2, "frequency_cm-1": 25, "speed_km_per_s": 3.1, "lifetime_ps": 24, "percent_of_heat": 3.3}, {"branch": 5, "at": "q = (1/7, 0, −1/3)", "equivalent_wavevectors": 2, "frequency_cm-1": 53, "speed_km_per_s": 4.9, "lifetime_ps": 8.8, "percent_of_heat": 3.2}, {"branch": 1, "at": "q = (0, 0, 1/3)", "equivalent_wavevectors": 2, "frequency_cm-1": 22, "speed_km_per_s": 2.6, "lifetime_ps": 30, "percent_of_heat": 3.1}, {"branch": 4, "at": "q = (0, 1/5, 1/3)", "equivalent_wavevectors": 4, "frequency_cm-1": 52, "speed_km_per_s": 4.1, "lifetime_ps": 7.4, "percent_of_heat": 2.9}, {"branch": 1, "at": "q = (1/7, 1/5, 0)", "equivalent_wavevectors": 4, "frequency_cm-1": 31, "speed_km_per_s": 2.5, "lifetime_ps": 20, "percent_of_heat": 2.9}], "heat_capacity_weighted_anharmonic_linewidth_percent_of_frequency": 2.5, "cubic_forces_at_classical_thermal_displacements_percent_of_harmonic": 16, "four_phonon_percent_of_heat_carrying_phonons_scattering": 8, "tunnelling_percent_of_conductivity": 19}, "ground_state": {"method": "r²SCAN", "program": "dft", "energy_above_hull_meV_per_atom": 0, "magnetic_order": "none"}, "notes_on_the_results": {"notes": ["The direction of the lowest principal value lies 20° from the normal to a and b.", "The conductivity would be 7% higher without four-phonon scattering, and unchanged in the relaxation-time approximation.", "Our own correction for the longest sound waves, which phono3py's mesh samples poorly, gives 17% of the conductivity.", "The grains' walls are taken to scatter every phonon. The conductivity in grains includes 0.41 W/(m K) of tunnelling, which was calculated again with the walls' scattering added to the modes' widths. The values by axis within one grain include tunnelling.", "Tunnelling isn't calculated again for the mean values without four-phonon scattering and with one isotope of each element, but is held at 0.41 W/(m K).", "By the fitted force constants, the lowest optical mode at Γ is 53 cm⁻¹, moving the atoms mostly along b, with 43% of its kinetic energy on Sr, 27% on As (17% on As2), 19% on O and 11% on Zn; and the lowest mode of the waves that double the cell, at q = (0, 0, 1/2), is 32 cm⁻¹, moving the atoms mostly along b, with 35% of its kinetic energy on As (18% on As2 and 17% on As1), 25% on O, 25% on Sr and 15% on Zn. Under 40 cm⁻¹ the fit can be off by tens of cm⁻¹, and can hide a weak instability. A mode can be low because its atoms are heavy, so these shares needn't show which atom is held most loosely.", "A separate calculation of its harmonic spectrum, by frozen waves, found no imaginary mode at its own wavevectors."]}, "run_times": {"this_property": ["Drawing of randomly displaced supercells: 6 s on 4 vCPUs (AMD EPYC).", "r²SCAN single point, 72 runs: from 29 s (132 atoms, 2 k-points) to 5.2 min (132 atoms, 2×2×2 k-mesh) on 4 vCPUs, summing to 1.9 h.", "r²SCAN single point (220 atoms, 4 k-points): 4 s on one H100 GPU.", "r²SCAN single point (220 atoms, 4 k-points): 55 s on 16 vCPUs (Intel Xeon 6975P-C).", "r²SCAN DFPT permittivity and Born charges with their ground state (44 atoms, 16 k-points, further k-points of its own for the field's response): 4.0 min on 4 vCPUs (Intel Xeon 6975P-C).", "phono3py and FourPhonon, phonon Boltzmann transport with three-phonon scattering and randomly sampled four-phonon processes, after a fit of force constants to given forces (44 atoms, 105 three-phonon q-points): 17 min on 16 vCPUs (Intel Xeon).", "Together these used 13 vCPU-hours and 4 s of an H100."]}}